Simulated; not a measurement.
{"formula": "CuInO2", "space_group": "P6_3/mmc", "property": "point defect", "of": {"defect": "Mg on In's site"}, "method": {"name": "HSE06 supercell at one k-point, with the atoms held where r²SCAN left them after a search in PBEsol, and corrected for its size", "program": "VASP 6.6.1, with our DFT code for the band gap and the permittivities, and pydefect 0.10.1 for the correction"}, "notes": ["Charges from +1 to −1 were calculated, in a supercell of 72 atoms whose images lie 9.9 Å apart. There, at one mean-value k-point, away from Γ, VASP relaxed eight defect structures with PBEsol, and then, with r²SCAN, the best at each charge that the defect held. A relaxation stops, often at its first step in the second functional, once it is predicted to gain under 4 meV more in the first or 8 meV in the second, and that gain is counted. One that runs out of steps may have up to 50 meV left. The size correction (after Kumagai and Oba) uses a static permittivity of 6.7 to 9.0 by axis.", "The remaining notes are on the crystal's structure and ground state.", "r²SCAN binds monovalent Cu in oxides too weakly against divalent Cu and the metal, by about 0.1 eV for each Cu atom in our test against measurement. So it makes Cu₂O unstable against CuO and Cu, though the real one is stable.", "r²SCAN puts Cu's and Ag's filled d levels too high, so such a compound's gap is typically 0.8 to 1.5 eV too narrow, and can close."], "caution": "Some of these results are doubtful; see the notes after them.", "structure": {"cell": {"a": 3.307, "c": 11.545}, "sites": [["Cu", "2c", "1/3", "2/3", 0.25], ["In", "2a", 0, 0, 0], ["O", "4f", "1/3", "2/3", 0.0916]], "relaxed_in": "r²SCAN", "starting_structure": "a calculated one from the Open Quantum Materials Database"}, "values": {"stable_charges": null, "transition_levels": null}, "ground_state": {"method": "r²SCAN", "program": "our DFT code", "energy_above_hull_meV_per_atom": 21, "magnetic_order": "none"}, "notes_on_the_results": {"notes": ["VASP then ran HSE06 on two of the defect's structures and on the perfect cell, with the atoms held. Those are the states that were stable in r²SCAN or might become so, and the hybrid hasn't tested any other charge. The valence-band top is the perfect cell's highest level, moved by r²SCAN's step from its k-point to the true top, and the gap of 1.7 eV is HSE06's by our DFT code.", "Its levels in HSE06 aren't settled, since not every run finished soundly.", "Counting from the valence-band top, the study from r²SCAN's energies, in the same gap, has (0/−1) not settled.", "These further numbers aren't settled. HSE06 has only a state at a charge of −1, and so no level."], "on_the_method": {"known_error": "Only two deep acceptors' levels were checked, which were 0.06 and 0.13 eV deeper than measured."}}, "run_times": {"this_property": ["Our DFT code, r²SCAN single point (8 atoms, 98 k-points): 5 s on 4 vCPUs (AMD EPYC).", "Our DFT code, HSE06 single point with band energies (8 atoms, 192 k-points, bands at 2 k-points): 37 s on 16 vCPUs (AMD EPYC).", "Our DFT code, r²SCAN single point with band energies (8 atoms, 243 k-points, bands at 4 k-points): 5 s on 4 vCPUs (AMD EPYC).", "Our DFT code, r²SCAN DFPT Γ-point phonons, permittivity and Born charges with their ground state (8 atoms, 300 k-points, further k-points of its own for the field's response): 36 s on 16 vCPUs (AMD EPYC).", "pydefect, finite-size charge corrections, 9 runs: 2 to 3 s each on 4 vCPUs, summing to 19 s.", "Its runs, timed or not, include those on the perfect crystal, and the semilocal search for the defect's structures."]}}